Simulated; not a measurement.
{"formula": "KBe3VF9", "space_group": "P-6c2", "property": "electric field gradients and quadrupole couplings", "method": {"name": "r²SCAN+U (U = 1 eV on V)", "program": "dft", "known_error": "In our tests on 74 crystals, none a known magnet or with a U, 83 quadrupole couplings lay typically 10% from the measured ones, but small ones can be far off, and in four salts with nearly degenerate d orbitals Fe's Mössbauer splittings were mostly 1.6 to 3 times too large."}, "notes": ["The gradients are for atoms at rest. Vzz is the tensor's principal value of largest size. A coupling is the size of eQVzz/h, for the isotope's tabulated quadrupole moment Q (Stone, IAEA, INDC(NDS)-0833, 2021). A site's number counts its element's sites in the structure's order.", "The gradients are those of the magnetic state, whose order, uneven filling of the orbitals or slight distortion can give a site a gradient or an asymmetry that the structure's symmetry forbids. Where it makes a site's atoms differ, the largest is given. An NQR line leaves out the hyperfine field of that order, which would split it.", "The remaining notes are on the crystal's structure and ground state.", "In our tests on five chlorides and bromides, the gap in r²SCAN with a U was up to 1.5 eV too narrow. We have tested no fluoride, whose gap may be several eV too narrow.", "r²SCAN+U can choose the wrong magnetic order, or give one to a crystal that really has none."], "caution": "The crystal's structure or ground state is in some doubt; see the notes after the results.", "values": {"sites": {"K": {"Vzz_1e21_V_per_m2": 2.03, "asymmetry": 0.0, "isotope": "39K", "quadrupole_coupling_size_MHz": 2.95, "highest_NQR_line_MHz": 1.48}, "Be": {"Vzz_1e21_V_per_m2": 0.21, "asymmetry": 0.76, "isotope": "9Be", "quadrupole_coupling_size_MHz": 0.269, "highest_NQR_line_MHz": 0.147}, "V": {"Vzz_1e21_V_per_m2": 0.149, "asymmetry": 0.0, "Vzz_axis": "along c", "isotope": "51V", "quadrupole_coupling_size_MHz": 0.187, "highest_NQR_line_MHz": 0.04}, "F1": {"Vzz_1e21_V_per_m2": 8.78, "asymmetry": 0.37}, "F2": {"Vzz_1e21_V_per_m2": 7.51, "asymmetry": 0.47}}}, "structure": {"cell": {"a": 6.623, "c": 9.728}, "sites": [["K", "2a", 0, 0, 0], ["Be", "6k", 0.446, 0.06, 0.25], ["V", "2c", "1/3", "2/3", 0], ["F", "6k", 0.4271, 0.2881, 0.25], ["F", "12l", 0.076, 0.4027, 0.1195]], "relaxed_in": "r²SCAN+U (U = 1 eV on V)", "starting_structure": "a guess, made by putting other elements into another crystal's structure, and relaxing or resizing it with learned potentials"}, "ground_state": {"method": "r²SCAN+U", "program": "dft", "energy_above_hull_meV_per_atom": 0, "magnetic_order": "antiferromagnetic", "kind_of_order_is_decided_in_this_method": false}, "notes_on_the_results": {"notes": ["By Löwdin's projections, V's d orbitals hold 3.46 electrons, and dxy + dx²−y² − (dxz + dyz)/2 − dz² is −0.02, with z along the axis of Vzz. These counts move charge from anions to cations, so they compare only between sites with like neighbours, and to about 0.03 electron. A positive imbalance makes Vzz more positive, but uneven p orbitals, which aren't counted, often outweigh it.", "The remaining notes are on the crystal's structure and ground state.", "The magnetic order is undecided, since the lowest states are too close to rank with confidence.", "The gap depends on the order: in r²SCAN+U and on the same k-points, another state, with a net moment of 3.0 μB per formula unit, has a gap that is 0.10 eV narrower."]}, "run_times": {"this_property": ["r²SCAN+U single point with electric field gradients (28 atoms, 144 k-points, spin-polarised): 44 s on 16 vCPUs (Intel Xeon).", "r²SCAN+U single point (28 atoms, 144 k-points, spin-polarised): 54 s on 16 vCPUs (Intel Xeon).", "Together these used 26 vCPU-minutes."]}}